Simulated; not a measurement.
{"formula": "Ag2MnCl6", "space_group": "P2_1/c", "property": "relaxed structure and formation energy", "method": {"name": "r²SCAN+U (U = 1.7 eV on Mn)", "program": "dft", "known_error": "On oxides and halides with a U in our tests, it missed measured formation enthalpies by 0.03 eV per atom and volumes by 1% on average. Its competing phases and elements may have used any of our builds. Put on one zero, their energies agreed within 0.13 meV per atom in nine of ten, but about one magnetic run in fifty ended in another state."}, "notes": ["A learned potential took the relaxation's first steps, and DFT finished it. No distortion of lower symmetry was looked for, except any that an order of spins or orbitals brings, so the crystal may be unstable against one.", "The hull is built from a list of measured and predicted phases of these elements, in the same method. Most of those were relaxed by a learned potential and then loosely by DFT, which in a few left the potential's cell as it was.", "The energies of the metals with a U, and of O₂, F₂ and Cl₂, each have a shift that is fitted to measured formation enthalpies.", "The states at the Fermi level are averaged over about 0.1 eV.", "A label such as Cl1 counts that element's sites, in the structure's order.", "The formation energy is relative to fcc Ag, Mn's fitted energy and Cl₂'s fitted energy.", "r²SCAN+U can choose the wrong magnetic order, or give one to a crystal that really has none.", "With a U, an order of the d orbitals can distort a crystal far more than it really does."], "caution": "Some of these results are doubtful; see the notes after them.", "values": {"formation_energy_eV_per_atom": -0.871, "energy_above_hull_meV_per_atom": 18, "band_gap_eV": 0.0, "states_at_fermi_level_per_eV_per_atom": 0.36, "unenhanced_sommerfeld_coefficient_mJ_per_K2_per_mol_of_atoms": 0.84, "density_g_per_cm3": 3.67, "volume_Å3_per_atom": 24.29, "magnetic_order": "ferromagnetic", "kind_of_order_is_decided_in_this_method": false, "net_moment_μB_per_formula_unit": 3.01, "dimensions_of_bonding": 3, "is_polar": false, "nearest_neighbours_Å": {"Mn–Cl": 2.31, "Ag–Cl": 2.52}, "neighbours": {"Ag": "6 Cl at 2.52 to 2.97 Å [AgCl₆ octahedron, uneven bonds, angles 78 to 96°]", "Mn": "6 Cl (2 at 2.31, 2 at 2.33 and 2 at 2.66 Å) [MnCl₆ octahedron, uneven bonds]", "Cl1": "1 Mn at 2.33 Å and 2 Ag at 2.58 and 2.83 Å", "Cl2": "1 Mn at 2.31 Å and 2 Ag at 2.62 and 2.97 Å", "Cl3": "2 Ag at 2.52 and 2.53 Å and 1 Mn at 2.66 Å"}, "shortest_distances_of_other_pairs_Å": {"Ag–Mn": 3.67}, "lowest_mixture_of_other_formulas": [{"formula": "Ag3Cl5", "space_group": "C2/m", "share_of_atoms": 0.593, "formation_energy_eV_per_atom": -0.569, "structure_is_by_analogy": true}, {"formula": "MnCl3", "space_group": "P-1", "share_of_atoms": 0.296, "formation_energy_eV_per_atom": -1.249, "structure_is_by_analogy": true}, {"formula": "MnCl2", "space_group": "R-3m", "share_of_atoms": 0.111, "formation_energy_eV_per_atom": -1.637, "structure_is_from": "the Materials Project"}], "energy_above_that_mixture_meV_per_atom": 18}, "structure": {"cell": {"a": 6.427, "b": 6.102, "c": 12.417, "beta": 116.1}, "sites": [["Ag", "4e", 0.3217, 0.0056, 0.8179], ["Mn", "2a", 0, 0, 0], ["Cl", "4e", 0.0145, 0.2278, 0.8528], ["Cl", "4e", 0.277, 0.7238, 0.4854], ["Cl", "4e", 0.3416, 0.2267, 0.168]], "relaxed_in": "r²SCAN+U (U = 1.7 eV on Mn)", "before_relaxation": {"source": "a calculated one from the Alexandria database", "space_group": "Pnnm", "cell": {"a": 6.256, "b": 6.592, "c": 10.882}, "sites": [["Ag", "4e", 0, 0, 0.1925], ["Mn", "2c", 0, 0.5, 0], ["Cl", "4g", 0.2102, 0.2175, 0], ["Cl", "8h", 0.2127, 0.6478, 0.1502]]}}, "notes_on_the_results": {"notes": ["Opposed spins lay about as low or lower in the rougher runs, and that order may not have been relaxed in the structure by which parallel spins then gained, so the kind of order isn't decided.", "The crystal's relaxation began in space group Pnnm with 18 atoms in the primitive cell, and didn't keep that symmetry.", "Through its 6 Cl, Ag shares edges with 1 Ag and 2 Mn, and corners with 4 Ag (Ag–Cl–Ag 125 to 129°) and 2 Mn. Through its 6 Cl, Mn shares edges with 4 Ag, and corners with 4 Ag.", "Another structure of this formula, one built by analogy with a form of Ag₂ReCl₆, in space group R-3, lies 38 meV per atom above the crystal.", "Occupations of the d shells' natural orbitals, out of 1 for each spin, with U = 1.7 eV on Mn: Mn, majority 1.00 × 3, 0.98, 0.66 and minority 0.23, 0.13, 0.06, 0.05 × 2.", "The electrons with a U may settle in several states, and this is the lowest that a search found in this cell. The orbitals with a U have less symmetry than the starting structure, and the atoms were free to follow.", "The crystal comes out as a metal with its U, which suits insulators: a U favours moments, and an order of charges or orbitals that would open a gap can be missed."]}, "run_times": {"relaxation_and_ground_state": ["The learned potential PET-OMat, first guess at the structure, which DFT may not use (18 atoms): 10 s on 4 vCPUs (AMD EPYC).", "r²SCAN+U single point, 11 runs (18 atoms, spin-polarised): from 29 s (48 k-points, light settings) to 45 s (24 k-points) on 4 vCPUs (Intel Xeon), summing to 6.2 min.", "r²SCAN+U single point, 54 runs (spin-polarised): from 8 s (36 atoms, 24 k-points, light settings) to 4.3 min (36 atoms, 112 k-points) on 16 vCPUs, summing to 42 min.", "r²SCAN+U search for the lowest filling of the orbitals, 2 runs (18 atoms, 8 k-points, spin-polarised, light settings): 32 s to 1.7 min each on 4 vCPUs (Intel Xeon).", "r²SCAN+U search for the lowest filling of the orbitals (36 atoms, 9 k-points, spin-polarised, light settings): 4.2 min on 16 vCPUs (Intel Xeon).", "r²SCAN+U relaxation, 9 runs (spin-polarised): from 35 s (18 atoms, 48 k-points, 9 steps) to 8.3 min (36 atoms, 112 k-points, 12 steps) on 16 vCPUs, summing to 42 min.", "r²SCAN+U single point with band energies, 2 runs (18 atoms, 216 k-points, spin-polarised): 83 s (bands at 30 k-points) and 1.8 min (bands at 176 k-points) on 16 vCPUs (Intel Xeon).", "Together these used 25 vCPU-hours."]}}